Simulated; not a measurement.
{"material": "amorphous Zr₆₃Hf₃₇ oxide", "family": "amorphous high-κ oxides", "design": {"base": "Hf", "second": "Zr", "second_percent": 63, "third": null, "third_percent": 0, "fourth": null, "fourth_percent": 0, "nitrogen": 0}, "nominal_atomic_percent": {"Hf": 12.33, "O": 66.67, "Zr": 21.0}, "method": "One cell of this glass, which learned potentials quenched from the melt and DFT then relaxed. One cell's values scatter about the glass's. Springs kept the hot anions from pairing. So fast a quench leaves more disorder than a real glass has, and the composition may really crystallise or unmix. VASP then calculated the cells in r²SCAN+rVV10 at one k-point, without spin. A cell counts as relaxed if no force is over 0.15 eV/Å. A learned potential proposes how the ions follow a strain or a field, and directions in which it slides are pinned. That can leave one cell's modulus a fifth too high. The moduli are Voigt's averages, an upper bound. Neighbours are counted within 1.32 times the cation's usual distance to its three nearest anions, and their means are over the cations. The mean bond length averages each kind of bond's median. The formation energy is from the elements' crystals and molecules, whose runs had their own cutoff and k-meshes, with no correction. The electrons' responses are plain r²SCAN's. The spectrum is of independent electrons on a finer mesh, with the empty bands raised by HSE06's shift. Tauc's line is fitted where α is 30,000 to 200,000 per cm, and no gap is given where it ends well below the cells' lowest transitions. The index is at 633 nm, from ε∞ in a finite field, with that spectrum's dispersion.", "check_against_measurements": {"summary": "Against measurements on dense films and bulk glasses of oxides and oxynitrides, this method's mean error, and its root-mean-square error in a change, were: density 1% low and 5% (45 cases); Young's modulus 18% low and 21% (29 cases); index 1% high and 3% (34 cases); dielectric constant κ 3% low and 37% (76 cases); Tauc gap 13% low and 23% (31 cases, and 1 with no value). Over amorphous materials of all sorts, they were 1% high and 2% for 50 bond lengths, and 1% high and 13% for 53 coordination numbers. No formation energy or thermal conductivity was compared.", "properties": {"density": {"bar": "met", "least_change_taken_as_resolved": "12%"}, "Young's modulus": {"bar": "missed, with an error in a change of 21% (23% among films), against a bar of 11% and 64% for predicting no change", "least_change_taken_as_resolved": "26%"}, "refractive index": {"bar": "missed, with an error in a change of 4.1% among films, against a bar of 3.5% and 19% for predicting no change", "least_change_taken_as_resolved": "7%"}, "dielectric constant κ": {"bar": "missed, with an error in a change of 37% (45% among films), against a bar of 15% and 90% for predicting no change", "least_change_taken_as_resolved": "57%"}, "Tauc gap": {"bar": "missed, with an error in a change of 23%, against a bar of 9% and 39% for predicting no change", "least_change_taken_as_resolved": "26%"}, "mean bond length": {"bar": "missed, with an error in a change of 2.7% among films, against a bar of 2% and 22% for predicting no change", "least_change_taken_as_resolved": "4%"}, "mean coordination number": {"bar": "missed, with an error in a change of 13% (15% among films), against a bar of 10% and 69% for predicting no change", "least_change_taken_as_resolved": "17%"}}}, "known_limit": "In the comparison with measurements, five of nine films with much La or Zr had a calculated κ of 1.6 to 1.8 times the measured one, though two of LaLuO₃ had a third too little. So a rise in κ that comes from adding either may not be real.", "atoms_in_the_cell": {"Hf": 12, "O": 66, "Zr": 21}, "density_g_per_cm3": 7.167, "youngs_modulus_gpa": 163.376, "mean_coordination": 6.697, "mean_bond_length_angstrom": 2.14, "formation_energy_ev_per_atom": -3.686, "static_dielectric_constant": 23.838, "refractive_index": 2.198, "tauc_gap_ev": 4.883, "bulk_modulus_gpa": 154.086, "shear_modulus_gpa": 61.731, "electronic_dielectric_constant": 4.669, "hse06_gap_between_levels_at_gamma_ev": 4.623, "failures": [], "structure_from_the_learned_potential": {"cubic_cell_side_angstrom": 10.614, "positions_angstrom": {"Hf": [[9.396, 5.357, 4.783], [1.69, 5.881, 6.643], [6.807, 3.382, 6.115], [9.209, 9.971, 9.119], [5.034, 8.31, 1.377], [4.397, 0.16, 9.924], [4.344, 1.599, 5.128], [6.642, 3.169, 2.864], [4.0, 7.629, 8.779], [9.282, 4.355, 1.055], [3.681, 1.6, 1.95], [6.86, 6.646, 7.666]], "O": [[8.787, 6.925, 3.403], [3.771, 7.06, 0.225], [0.179, 9.883, 6.023], [5.354, 9.013, 10.079], [3.132, 4.577, 10.603], [7.008, 7.702, 1.558], [8.898, 8.323, 10.254], [8.53, 0.238, 7.486], [5.632, 6.368, 9.332], [4.741, 3.651, 2.062], [8.816, 3.965, 6.179], [5.36, 6.41, 4.737], [0.151, 1.232, 3.027], [1.726, 8.023, 1.765], [7.732, 8.561, 7.797], [0.579, 10.419, 9.158], [1.294, 7.617, 9.94], [5.477, 8.717, 3.421], [7.68, 9.43, 5.268], [7.526, 2.751, 7.94], [6.574, 1.34, 5.642], [0.252, 2.674, 8.535], [8.441, 3.774, 9.942], [5.363, 3.469, 4.583], [5.856, 0.67, 8.634], [2.471, 4.019, 6.835], [7.054, 4.977, 1.673], [5.898, 4.904, 7.079], [10.562, 8.967, 3.513], [9.875, 4.183, 3.024], [2.889, 6.432, 4.95], [0.13, 7.039, 5.42], [0.669, 4.673, 5.105], [2.961, 3.326, 4.366], [2.431, 0.964, 0.302], [2.862, 0.879, 3.708], [7.963, 1.632, 3.47], [5.528, 3.686, 9.75], [0.763, 1.931, 5.336], [7.456, 4.591, 4.173], [8.328, 0.662, 10.337], [2.921, 2.447, 8.897], [10.289, 8.31, 7.934], [2.979, 9.471, 9.154], [4.964, 10.184, 5.524], [3.227, 5.864, 8.168], [8.006, 9.986, 2.328], [10.334, 2.559, 0.78], [8.403, 5.878, 8.661], [2.526, 8.925, 4.399], [5.268, 1.447, 0.537], [4.829, 6.298, 2.273], [2.125, 2.929, 1.857], [5.261, 8.064, 7.154], [7.757, 2.605, 1.258], [0.493, 4.814, 10.455], [2.581, 7.917, 7.053], [2.525, 0.478, 6.65], [4.683, 2.574, 6.86], [9.806, 6.426, 0.991], [5.333, 1.319, 3.241], [8.155, 6.64, 5.989], [0.167, 5.519, 7.879], [10.376, 9.945, 1.017], [3.768, 9.921, 1.313], [2.037, 5.601, 2.7]], "Zr": [[7.003, 2.203, 9.859], [1.006, 3.143, 3.669], [1.625, 9.562, 0.35], [5.115, 5.176, 0.458], [9.24, 8.428, 6.128], [1.645, 2.268, 7.153], [1.5, 9.521, 7.547], [10.048, 6.811, 9.462], [1.374, 7.453, 3.717], [6.796, 10.567, 3.873], [1.074, 0.0, 4.351], [4.337, 8.186, 5.199], [1.562, 2.928, 10.463], [1.918, 6.136, 0.724], [6.799, 6.487, 3.242], [4.195, 4.019, 8.179], [9.155, 1.079, 1.748], [6.673, 10.277, 7.043], [3.935, 4.978, 3.813], [9.083, 8.309, 1.759], [9.306, 3.944, 8.157]]}}, "structure_relaxed_by_dft": {"cubic_cell_side_angstrom": 10.582, "positions_angstrom": {"Hf": [[9.367, 5.334, 4.782], [1.692, 5.87, 6.615], [6.792, 3.354, 6.1], [9.176, 9.936, 9.064], [5.026, 8.29, 1.372], [4.361, 0.19, 9.88], [4.313, 1.576, 5.131], [6.634, 3.16, 2.864], [3.992, 7.617, 8.776], [9.236, 4.364, 1.059], [3.672, 1.605, 1.953], [6.839, 6.627, 7.64]], "O": [[8.782, 6.907, 3.398], [3.77, 7.023, 0.243], [0.178, 9.859, 6.004], [5.328, 8.99, 10.042], [3.112, 4.549, 10.539], [6.994, 7.672, 1.544], [8.898, 8.302, 10.229], [8.507, 0.204, 7.41], [5.617, 6.345, 9.308], [4.72, 3.648, 2.062], [8.798, 3.939, 6.162], [5.338, 6.391, 4.772], [0.144, 1.237, 3.021], [1.708, 7.995, 1.748], [7.723, 8.528, 7.795], [0.581, 10.408, 9.111], [1.327, 7.59, 9.876], [5.473, 8.674, 3.413], [7.626, 9.367, 5.241], [7.509, 2.729, 7.915], [6.529, 1.318, 5.631], [0.257, 2.67, 8.519], [8.402, 3.764, 9.919], [5.351, 3.454, 4.575], [5.831, 0.667, 8.598], [2.459, 4.007, 6.829], [7.061, 4.963, 1.68], [5.886, 4.876, 7.075], [10.512, 8.94, 3.501], [9.822, 4.175, 3.022], [2.868, 6.4, 4.921], [0.131, 7.022, 5.414], [0.682, 4.665, 5.081], [2.957, 3.284, 4.36], [2.421, 0.969, 0.307], [2.843, 0.865, 3.678], [7.941, 1.648, 3.485], [5.52, 3.679, 9.73], [0.752, 1.931, 5.322], [7.416, 4.592, 4.182], [8.316, 0.661, 10.291], [2.935, 2.386, 8.865], [10.275, 8.294, 7.907], [2.969, 9.455, 9.11], [4.939, 10.135, 5.503], [3.222, 5.859, 8.134], [7.969, 9.964, 2.316], [10.295, 2.574, 0.785], [8.38, 5.866, 8.638], [2.504, 8.886, 4.372], [5.254, 1.444, 0.537], [4.836, 6.277, 2.296], [2.11, 2.925, 1.842], [5.263, 8.07, 7.156], [7.716, 2.581, 1.249], [0.471, 4.805, 10.384], [2.615, 7.911, 6.999], [2.54, 0.476, 6.573], [4.661, 2.567, 6.843], [9.825, 6.413, 0.995], [5.312, 1.321, 3.233], [8.115, 6.628, 5.96], [0.161, 5.507, 7.831], [10.357, 9.94, 1.025], [3.749, 9.894, 1.307], [2.02, 5.561, 2.68]], "Zr": [[6.974, 2.184, 9.838], [0.995, 3.134, 3.643], [1.619, 9.548, 0.351], [5.107, 5.154, 0.468], [9.208, 8.427, 6.103], [1.637, 2.254, 7.126], [1.503, 9.494, 7.516], [10.034, 6.791, 9.415], [1.348, 7.412, 3.692], [6.767, 10.541, 3.866], [1.072, 0.001, 4.334], [4.291, 8.146, 5.212], [1.552, 2.92, 10.415], [1.89, 6.114, 0.714], [6.782, 6.507, 3.275], [4.183, 4.013, 8.161], [9.131, 1.082, 1.737], [6.613, 10.204, 7.019], [3.937, 4.942, 3.81], [9.057, 8.289, 1.758], [9.271, 3.932, 8.142]]}}, "run_times": ["melt and quench on the learned potential PET-MAD-S 1.6 (with VASP's single points, to correct its pressure), 6 runs (99 to 102 atoms): 5,651 to 7,674 s each on 4 vCPUs (AMD EPYC, Intel Xeon).", "r²SCAN+rVV10 relaxation in VASP, 6 runs (99 to 102 atoms): 286 to 479 s each on 16 vCPUs (AMD EPYC).", "r²SCAN response to a field in VASP, 4 runs (99 to 102 atoms): 1,575 to 2,517 s each on 16 vCPUs (AMD EPYC).", "r²SCAN+rVV10 force constants in VASP, 4 runs (99 to 102 atoms): 413 to 582 s each on 16 vCPUs (AMD EPYC, Intel Xeon).", "r²SCAN+rVV10 elastic constants in VASP, 6 runs (99 to 102 atoms): 880 to 1,472 s each on 16 vCPUs (AMD EPYC, Intel Xeon).", "HSE06 levels in VASP, 4 runs (99 to 102 atoms): 322 to 346 s each on 16 vCPUs (AMD EPYC).", "r²SCAN optical spectrum in VASP, 4 runs (99 to 102 atoms): 559 to 1,189 s each on 16 vCPUs (AMD EPYC, Intel Xeon)."]}